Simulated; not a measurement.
{"formula": "CsMnICl6", "space_group": "C2", "property": "refractive index and optical absorption", "method": {"name": "r²SCAN+U+rVV10 by independent particles, moved to HSE06's gap, without excitons, local fields, phonons or spin–orbit coupling", "program": "dft", "known_error": "We have no test on magnets, and in our tests on 54 other crystals with direct gaps over 1.2 eV, it missed the refractive index measured below the gap by 3% on average."}, "notes": ["Spin–orbit coupling, which is left out, narrows the band gap by an estimated 0.09 eV, and may move the onsets by as much.", "The onsets share the error of HSE06's gap. In our tests on 44 magnetic insulators of 3d metals, HSE06 missed the measured gap, mostly an edge of absorption, by 0.7 eV on average, and was usually too wide.", "Coordinates of k are in the reciprocal axes of the conventional cell.", "The remaining notes are on the crystal's structure and ground state.", "In our tests on five chlorides and bromides, the gap in r²SCAN with a U was up to 1.5 eV too narrow.", "r²SCAN+U+rVV10 can choose the wrong magnetic order, or give one to a crystal that really has none."], "caution": "Some of these results are doubtful; see the notes after them.", "values": {"refractive_index_at_long_wavelengths": 2.06, "electronic_permittivity": 4.25, "refractive_index_at_589_nm": 2.19, "refractive_index_at_589_nm_by_polarisation": {"at 31° from c": 1.73, "along b": 2.39, "at 45° from a": 2.47}, "birefringence_at_long_wavelengths": 0.571, "birefringence_at_589_nm": 0.738, "abbe_number": null, "onset_of_direct_absorption_at_1_per_μm_eV": 1.39, "onset_above_band_gap_eV": 0.01, "onset_of_direct_absorption_at_10_per_μm_eV": 2.03, "direct_absorption_at_589_nm_per_μm": 11, "efficiency_of_an_ideal_solar_cell_0.5_μm_thick_by_direct_absorption_percent": 31.5}, "structure": {"cell": {"a": 8.481, "b": 9.692, "c": 7.094, "beta": 104.05}, "sites": [["Cs", "2a", 0, 0, 0], ["Mn", "2b", 0, 0.618, 0.5], ["I", "2b", 0, 0.1719, 0.5], ["Cl", "4c", 0.1272, 0.4496, 0.7061], ["Cl", "4c", 0.1482, 0.7792, 0.6979], ["Cl", "4c", 0.2255, 0.6236, 0.2756]], "relaxed_in": "r²SCAN+U+rVV10 (U = 1.7 eV on Mn)", "starting_structure": "a calculated one from the Alexandria database"}, "ground_state": {"method": "r²SCAN+U+rVV10", "program": "dft", "energy_above_hull_meV_per_atom": 140, "magnetic_order": "ferromagnetic", "kind_of_order_is_decided_in_this_method": false}, "notes_on_the_results": {"notes": ["Every transition is moved up by 0.71 eV, which makes the least direct gap 1.39 eV, as in HSE06. That is also its band gap.", "The transition across r²SCAN+U+rVV10's least direct gap, at the zone-boundary point k = (0.5, 0.5, −0.5), is weak: its Kane energy 2|p|²/m is 0.02 eV, as a mean over polarisations. No transition at that point up to 3.0 eV higher has a mean Kane energy of 1 eV.", "The polarisations' onsets lie close together: their spread, from where one reaches 1 per μm to where all do, is 0.07 eV.", "Up to 8 eV, the mean ε₂, smoothed by 0.1 eV, has 5 peaks, of which the lowest in energy and the most prominent are 1.9 at 2.1 eV, 2.1 at 2.8 eV, 5.7 at 4.7 eV and 4.3 at 5.4 eV.", "Light of 589 nm lies above the direct gap, so the index there is the real part of a complex one, which we haven't tested and which can change fast with the wavelength. The mean index doesn't rise from 656 nm to 486, where it is 2.34 and 2.09, so it has no Abbe number.", "Sunlight (AM1.5G) offers 33.4 mA/cm² above the band gap of 1.39 eV, of which a film 500 nm thick on a mirror, with no reflection at its front, absorbs 31.4. With only the radiative loss of a perfect absorber with that gap, a film's efficiency would be 31.5%. That is as uncertain as the absorption near the edge.", "The shift exceeds the gap that it corrects, so the strength of the absorption near the edge is uncertain. Where that absorption is strong, the index is uncertain too, even at long wavelengths. In a magnet one shift for all transitions is crude, and those within an ion's own shell, which colour many such crystals, are missing. If p, d or f levels of I form a band edge, spin–orbit coupling mixes them, which can brighten a weak or forbidden transition, though not one that parity forbids.", "The remaining notes are on the crystal's structure and ground state.", "The crystal's relaxation moved far from the starting structure.", "The magnetic order is undecided, since the lowest states are too close to rank with confidence."]}, "run_times": {"this_property": ["HSE06 single point with band energies (9 atoms, 30 k-points, bands at 8 k-points, spin-polarised): 45 s on 16 vCPUs (Intel Xeon).", "r²SCAN+U+rVV10 single point with independent-particle optics (9 atoms, 144 k-points, 98 bands, k·p interpolation between the k-points, spin-polarised): 40 s on 16 vCPUs (AMD EPYC).", "r²SCAN+U+rVV10 single point with independent-particle optics (9 atoms, 144 k-points, 1 k-point for the optics, 20 empty bands, spin-polarised): 91 s on 16 vCPUs (Intel Xeon).", "Together these used 47 vCPU-minutes."]}}